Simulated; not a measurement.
{"formula": "NaCa3RhO6", "space_group": "R-3c", "property": "relaxed structure and formation energy", "method": {"name": "r²SCAN", "program": "dft", "known_error": "On oxides and halides in our tests, it missed measured formation enthalpies by 0.07 eV per atom and volumes by 1% on average. Its competing phases and elements may have used any of our builds. Put on one zero, their energies agreed within 0.13 meV per atom in nine of ten, but about one magnetic run in fifty ended in another state."}, "notes": ["A learned potential took the relaxation's first steps, and DFT finished it. No distortion of lower symmetry was looked for, except any that an order of spins or orbitals brings, so the crystal may be unstable against one.", "The hull is built from a list of measured and predicted phases of these elements, in the same method. Most of those were relaxed by a learned potential and then loosely by DFT, which in a few left the potential's cell as it was.", "In our tests the cohesive energies of 22 transition metals missed by 0.4 eV per atom on average, and a compound carries its elements' errors in proportion.", "The formation energy is relative to bcc Na, fcc Ca, fcc Rh and O₂ molecules.", "Our list of phases has no other structure of this formula, so none was compared.", "Its gap is called direct or indirect in the zone of the magnetic cell, which is twice as large as the crystal's primitive cell and folds its bands.", "The calculation leaves out spin–orbit coupling, which is strong on Rh, and can change or remove the moments, and with them the order and any gap.", "r²SCAN can choose the wrong magnetic order, or give one to a crystal that really has none."], "caution": "Some of these results are doubtful; see the notes after them.", "structure": {"cell": {"a": 9.174, "c": 11.124}, "sites": [["Na", "6a", 0, 0, 0.25], ["Ca", "18e", 0.3586, 0, 0.25], ["Rh", "6b", 0, 0, 0], ["O", "36f", 0.0304, 0.1898, 0.3997]], "relaxed_in": "r²SCAN", "before_relaxation": {"source": "a guess, made by putting other elements into another crystal's structure, and relaxing or resizing it with learned potentials", "space_group": "R-3c", "cell": {"a": 9.134, "c": 11.135}, "sites": [["Na", "6a", 0, 0, 0.25], ["Ca", "18e", 0.3601, 0, 0.25], ["Rh", "6b", 0, 0, 0], ["O", "36f", 0.0273, 0.1889, 0.3986]]}}, "values": {"formation_energy_eV_per_atom": -2.307, "energy_above_hull_meV_per_atom": 0, "cohesive_energy_eV_per_atom": 5.02, "band_gap_eV": 0.21, "gap_is_direct": false, "least_direct_gap_eV": 0.23, "density_g_per_cm3": 4.2, "volume_Å3_per_atom": 12.28, "magnetic_order": "antiferromagnetic", "kind_of_order_is_decided_in_this_method": true, "net_moment_μB_per_formula_unit": 0.0, "dimensions_of_bonding": 3, "is_polar": false, "nearest_neighbours_Å": {"Rh–O": 1.97, "Na–O": 2.32, "Ca–O": 2.38}, "neighbours": {"Na": "6 O at 2.32 Å [distorted NaO₆ trigonal prism]", "Ca": "8 O at 2.38 to 2.70 Å", "Rh": "6 O at 1.97 Å [RhO₆ octahedron]", "O": "1 Rh at 1.97 Å, 1 Na at 2.32 Å and 4 Ca at 2.38 to 2.70 Å"}, "shortest_distances_of_other_pairs_Å": {"Na–Rh": 2.78, "Ca–Rh": 3.09, "Na–Ca": 3.29, "Ca–Ca": 3.48}, "lowest_mixture_of_other_formulas": [{"formula": "Ca5Rh3O12", "space_group": "P-62m", "share_of_atoms": 0.404, "formation_energy_eV_per_atom": -2.113, "structure_is_from": "our own calculations"}, {"formula": "CaO", "space_group": "Fm-3m", "share_of_atoms": 0.323, "formation_energy_eV_per_atom": -3.219, "structure_is_from": "the Materials Project"}, {"formula": "Na3RhO4", "space_group": "C2/m", "share_of_atoms": 0.242, "formation_energy_eV_per_atom": -1.4, "structure_is_from": "our own calculations"}, {"formula": "CaO2", "space_group": "C2/c", "share_of_atoms": 0.03, "formation_energy_eV_per_atom": -2.161, "structure_is_from": "OQMD"}], "energy_above_that_mixture_meV_per_atom": -8}, "notes_on_the_results": {"notes": ["Through its 6 O, Na shares faces with 2 Rh, edges with 9 Ca, and corners with 6 Ca. Through its 8 O, Ca shares faces with 4 Ca and 2 Rh, edges with 3 Na and 4 Ca, and corners with 2 Na, 4 Ca and 2 Rh. Through its 6 O, Rh shares faces with 2 Na and 6 Ca, and corners with 6 Ca.", "The relaxed crystal is itself among the listed phases, one built by analogy with a form of NaCa₃IrO₆.", "In its magnetic order, a distortion strains the crystal by up to 1.0% and shifts atoms by up to 0.05 Å, which is averaged out in the structure that is given. Before that averaging, Rh has 6 O (2 at 1.93, 2 at 1.98 and 2 at 1.99 Å).", "Without a U, the gap in r²SCAN of a compound with moments on an open d shell can be several times too narrow."]}, "run_times": {"relaxation_and_ground_state": ["The learned potential PET-MAD, first guess at the structure, which DFT may not use (22 atoms): 11 s on 4 vCPUs (AMD EPYC).", "r²SCAN single point, 5 runs (22 atoms): from 16 s (80 k-points, light settings) to 32 s (100 k-points, spin-polarised, light settings) on 4 vCPUs (Intel Xeon), summing to 2.0 min.", "r²SCAN single point, 14 runs (spin-polarised): from 5 s (22 atoms, 80 k-points, light settings) to 52 s (44 atoms, 250 k-points) on 16 vCPUs, summing to 5.7 min.", "r²SCAN relaxation, 3 runs (spin-polarised): from 14 s (22 atoms, 128 k-points, 5 steps) to 2.8 min (44 atoms, 72 k-points, 6 steps) on 16 vCPUs, summing to 4.0 min.", "r²SCAN single point with band energies, 3 runs (44 atoms, 250 k-points, spin-polarised): from 91 s (bands at 34 k-points) to 3.7 min (bands at 103 k-points) on 16 vCPUs, summing to 6.9 min.", "Together these used 4.6 vCPU-hours."]}}